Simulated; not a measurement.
{"formula": "BaCr3(BO3)4", "space_group": "R32", "property": "electric field gradients and quadrupole couplings", "method": {"name": "r²SCAN+U (U = 1 eV on Cr)", "program": "dft", "known_error": "In our tests on 74 crystals, none a known magnet or with a U, 83 quadrupole couplings lay typically 10% from the measured ones, but small ones can be far off, and in four salts with nearly degenerate d orbitals Fe's Mössbauer splittings were mostly 1.6 to 3 times too large."}, "notes": ["The gradients are for atoms at rest. Vzz is the tensor's principal value of largest size. A coupling is the size of eQVzz/h, for the isotope's tabulated quadrupole moment Q (Stone, IAEA, INDC(NDS)-0833, 2021). A site's number counts its element's sites in the structure's order.", "The gradients are those of the magnetic state, whose order, uneven filling of the orbitals or slight distortion can give a site a gradient or an asymmetry that the structure's symmetry forbids. Where it makes a site's atoms differ, the largest is given. An NQR line leaves out the hyperfine field of that order, which would split it.", "The remaining notes are on the crystal's structure and ground state.", "r²SCAN+U can choose the wrong magnetic order, or give one to a crystal that really has none."], "caution": "Some of these results are doubtful; see the notes after them.", "structure": {"cell": {"a": 9.566, "c": 7.734}, "sites": [["Ba", "3a", 0, 0, 0], ["Cr", "9d", 0.5563, 0, 0], ["B", "3b", 0, 0, 0.5], ["B", "9e", 0.4394, 0, 0.5], ["O", "9e", 0.5862, 0, 0.5], ["O", "9e", 0.8542, 0, 0.5], ["O", "18f", 0.0298, 0.2234, 0.2064]], "relaxed_in": "r²SCAN+U (U = 1 eV on Cr)", "starting_structure": "a calculated one from the Alexandria database"}, "values": {"sites": {"Ba": {"Vzz_1e21_V_per_m2": -9.5, "asymmetry": 0.0, "isotope": "137Ba", "quadrupole_coupling_size_MHz": 54.2, "highest_NQR_line_MHz": 27.1}, "Cr": {"Vzz_1e21_V_per_m2": 2.97, "asymmetry": 0.19, "isotope": "53Cr", "quadrupole_coupling_size_MHz": 10.8, "highest_NQR_line_MHz": 5.42}, "B1": {"Vzz_1e21_V_per_m2": 2.81, "asymmetry": 0.0, "Vzz_axis": "along c", "isotope": "11B", "quadrupole_coupling_size_MHz": 2.76, "highest_NQR_line_MHz": 1.38}, "B2": {"Vzz_1e21_V_per_m2": 2.53, "asymmetry": 0.16, "Vzz_axis": "at 87° to its shortest bond (to O)", "isotope": "11B", "quadrupole_coupling_size_MHz": 2.48, "highest_NQR_line_MHz": 1.25}, "O1": {"Vzz_1e21_V_per_m2": -6.06, "asymmetry": 0.9, "isotope": "17O", "quadrupole_coupling_size_MHz": 3.75, "highest_NQR_line_MHz": 1.01}, "O2": {"Vzz_1e21_V_per_m2": -8.41, "asymmetry": 0.55, "isotope": "17O", "quadrupole_coupling_size_MHz": 5.21, "highest_NQR_line_MHz": 1.48}, "O3": {"Vzz_1e21_V_per_m2": 7.4, "asymmetry": 0.8, "isotope": "17O", "quadrupole_coupling_size_MHz": 4.58, "highest_NQR_line_MHz": 1.25}}}, "ground_state": {"method": "r²SCAN+U", "program": "dft", "energy_above_hull_meV_per_atom": 92, "magnetic_order": "ferromagnetic"}, "notes_on_the_results": {"notes": ["By Löwdin's projections, B1's p orbital along the axis of Vzz holds 0.47 electrons, and the two across it 0.63 each on average; B2's p orbital along the axis of Vzz holds 0.53 electrons, and the two across it 0.64 each on average. These counts move charge from anions to cations, so they compare only between sites with like neighbours, and to about 0.03 electron. In our tests an imbalance of under 0.2 electron followed the gradient poorly.", "At Ba, Cr, O1, O2 and O3, a coarser mesh of k-points may change the gradient by up to a quarter, or by 0.04 × 10²¹ V/m² where it is small.", "Where the asymmetry is near 1, Vzz's sign and axis say little.", "The remaining notes are on the crystal's structure and ground state.", "The electrons with a U may settle in several states, and this is the lowest that a search found in this cell.", "The ground state's Fermi level lies about 0.3 eV below a gap of about 2.5 eV, with 1 hole between them for every 20 atoms. A functional without exact exchange, or a high symmetry, can spread out a carrier that the real crystal traps.", "The crystal comes out as a metal with its U, which suits insulators: a U favours moments, and an order of charges or orbitals that would open a gap can be missed."]}, "run_times": {"this_property": ["r²SCAN+U single point with electric field gradients, 2 runs (20 atoms, spin-polarised): 49 s (8×8×8 k-mesh) and 1.9 min (11×11×11 k-mesh) on 16 vCPUs (AMD EPYC).", "r²SCAN+U single point (20 atoms, 8×8×8 k-mesh, spin-polarised): 56 s on 16 vCPUs (AMD EPYC).", "Together these used 58 vCPU-minutes."]}}